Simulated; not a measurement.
{"formula": "InAl4Sb5", "space_group": "Imm2", "property": "quasiparticle band gap", "method": {"name": "G₀W₀ from r²SCAN, without phonons or spin–orbit coupling, but for the values that name the coupling", "program": "dft", "known_error": "In our tests on 16 semiconductors with heavy atoms, none an oxide, G₀W₀ from r²SCAN missed the measured band gap by 0.2 eV on average without spin–orbit coupling, and by 0.13 with it."}, "notes": ["For the gap with spin–orbit coupling, each band edge is moved as the coupling moves it in r²SCAN.", "The DFT code gives the quasiparticle levels, and our own scripts extrapolate them in plane waves and k-points and interpolate them onto a denser mesh of k-points.", "Coordinates of k are in the reciprocal axes of the conventional cell."], "values": {"band_gap_eV": 1.83, "gap_type": "indirect, but nearly direct", "valence_top_at": "Γ", "conduction_bottom_at": "near k = (0.42, 0, 0)", "least_direct_gap_eV": 1.88, "least_direct_gap_at": "zone-boundary point k = (0, 1, 0)", "numerical_error_eV": 0.07, "quasiparticle_weight_at_valence_top": 0.78, "quasiparticle_weight_at_conduction_bottom": 0.79, "gap_between_the_same_states_in_r²SCAN_eV": 1.34, "gap_between_the_same_states_with_bare_exchange_eV": 5.8, "band_gap_with_spin_orbit_eV": 1.65, "gap_type_with_spin_orbit": "indirect", "least_direct_gap_with_spin_orbit_eV": 1.79}, "structure": {"cell": {"a": 4.401, "b": 22.021, "c": 6.23}, "sites": [["In", "2a", 0, 0, 0], ["Al", "4d", 0, 0.2021, 0.0005], ["Al", "4d", 0, 0.3975, 0.9989], ["Sb", "2b", 0, 0.5, 0.2244], ["Sb", "4d", 0, 0.1053, 0.2564], ["Sb", "4d", 0, 0.3, 0.2548]], "relaxed_in": "r²SCAN+rVV10", "starting_structure": "a calculated one, made by putting other elements into a structure from the Materials Project or the Crystallography Open Database and relaxing it with the learned potential PET-OMat"}, "ground_state": {"method": "r²SCAN+rVV10", "program": "dft", "energy_above_hull_meV_per_atom": 3, "band_gap_eV": 1.28, "band_gap_with_spin_orbit_eV": 1.1, "magnetic_order": "none"}, "notes_on_the_results": {"notes": ["G₀W₀ starts from r²SCAN without rVV10, whose gap on this structure is 1.34 eV.", "Other k-points, in another valley or along a flat band, lie so near an edge in energy that whether the gap is direct is too close to tell. Taken at face value, the valence band is about as high at the zone-boundary point k = (0, 1, 0) as at Γ, and the conduction band is 0.03 eV higher at the zone-boundary point k = (0.5, 0, 0.5) than at a point near k = (0.42, 0, 0).", "On 48 k-points, with the screening and the empty bands cut off at 100 eV, G₀W₀'s gap is an unconverged 1.63 eV. Extrapolating the mesh, from 25 and 48 points, changes that by +0.05 eV. Extrapolating the basis, by runs with harder PAW files and cutoffs of up to 260 eV on a coarser mesh, and by a remainder that is fitted to higher cutoffs in small cells, changes it by +0.15 eV. An edge lies between the mesh's points, where the correction is interpolated. The numerical error is about ±0.07 eV, mostly from the basis."]}, "run_times": {"this_property": ["G₀W₀@r²SCAN quasiparticle energies with their ground state, 3 runs (10 atoms): from 38 s (25 k-points, 736 bands, 100 eV screening cutoff) to 55 s (4 k-points, 2,959 bands, 260 eV screening cutoff) on 16 vCPUs (AMD EPYC), summing to 2.4 min.", "G₀W₀@r²SCAN quasiparticle energies with their ground state, 3 runs (10 atoms, 4 k-points): from 11 s (736 bands, 100 eV screening cutoff) to 57 s (1,538 bands, 165 eV screening cutoff) on 4 vCPUs (AMD EPYC), summing to 93 s.", "r²SCAN+rVV10 single point with band energies, 2 runs (10 atoms, 25 k-points): 5 s (bands at 1 k-point) and 17 s (bands at 15 k-points) on 4 vCPUs (Intel Xeon).", "r²SCAN single point, 2 runs (10 atoms): 10 s (25 k-points) and 25 s (120 k-points) on 4 vCPUs (Intel Xeon).", "r²SCAN single point with band energies, 5 runs (10 atoms, 25 k-points): from 5 s (bands at 1 k-point) to 62 s (bands at 63 k-points) on 4 vCPUs, summing to 1.8 min.", "r²SCAN+SOC single point with band energies (10 atoms, 25 k-points, with a search for the band edges over many further k-points): 24 s on 16 vCPUs (AMD EPYC).", "Together these used 61 vCPU-minutes."]}}